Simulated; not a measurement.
{"material": "amorphous HfSiO₄", "defect": "interstitial F", "method": "These results are calculated by density functional theory, in the hybrid HSE06 unless a key names another functional. The film is modelled by 6 periodic cells, with no surface, which were chosen from 8 for a low energy, a wide gap and few dangling bonds. First the learned potential PET-MAD-S 1.6 quenched them from the melt at about 70 K/ps, with springs to keep hot anions from pairing. r²SCAN then aged each by keeping whichever of over 100 local disturbances lowered it, and r²SCAN+rVV10 relaxed it to zero stress. Plain r²SCAN then relaxed its atoms once more. Each site is a random hollow of a cell. The film only relaxes about the defect, and isn't melted or annealed with it, so an impurity that was there during growth may be bonded otherwise. The search can move the defect by a bond or more, and to another place at each charge. Our plane-wave PAW DFT code relaxed each charge at fixed volume and spin, first in r²SCAN (500 eV) from distorted starts and from the neighbouring charges' structures, and then in HSE06 (450 eV) from the best of those, at Γ. Spin–orbit coupling and zero-point motion are left out. Charged cells have Kumagai and Oba's correction, and vertical levels that of Gake et al., both in our own code, with the film's dielectric constants from perturbation theory in r²SCAN, at Γ in one to three of its cells.", "known_error": "In our tests, mostly on vacancies, H and main-group guests in oxides and nitrides, a site's thermodynamic level in HSE06 moved by 0.05 eV in VASP at the same structures (root mean square), by 0.2 in a cell four times as large, and by 0.2 with 60% more starts, which moved a mean of six sites by 0.1. Most hardly moved, and a few by 1 eV or more. Those starts moved HSE06's vertical levels by 0.4 eV, and formation energies in both HSE06 and r²SCAN by 0.2, apart from two sites in Si₃N₄. Where we compared them, HSE06's gaps of such cells lay from about 1.5 eV under measured ones (SiO₂ and AlN) to about 1 over (Nb₂O₅), so whether a level near an edge is in a real film's gap isn't settled.", "check_against_measurements": "In HSE06, eleven vertical levels in amorphous oxides were 0.9 eV from measured absorption, photoemission and detrapping energies (root mean square), which misses our bar of 0.6, though an absorption also has the attraction that these leave out. The error in a change was 1.2 eV, against 2.1 for predicting none. HSE06's thermodynamic levels in two silicate glasses failed against redox potentials in melts: under 80% of pairs were in order, and changes were worse than predicting none. A melt compensates each charge and these cells don't, and the errors follow the defect's charge, by about 1 eV for each unit.", "definitions": "A level is the Fermi level at which two relaxed charges are equal in energy, whatever barrier lies between them. A vertical level keeps the atoms of its first charge, and has no attraction between electron and hole. Each method's edges are its own highest filled and lowest empty levels of the same cell with nothing added. They can be tail states, and they and the film's own traps can lie on the miscoordinated atoms that a fast quench leaves. U is the level at which a charge gains an electron less that at which it loses one. It is given only at sites where every carrier is on or beside the defect, so its mean needn't be the difference of the mean levels. A carrier counts as spread if under about half of it lies in a sphere of 15 atoms' volume. So small a cell can't hold a shallow, hydrogen-like state. A state with no unpaired electron is spin-restricted. Each method has its own state of each charge, which is the lowest that it found, except that one with a spread carrier has to be 0.7 eV lower to count, and one with a carrier trapped elsewhere 0.5 eV. Charges that weren't tried can be lower, as the film itself can trap further carriers. A bond is any contact within 0.45 Å of the covalent radii's sum that no third atom bridges at over 80°. Formation energies have the Fermi level at the method's own valence edge, and exchange atoms with F₂ molecules. They leave out what the glass itself gained, where undoing the defect shows a gain. An atom's spin or share is that in its Voronoi cell.", "charges_tried": ["0", "−1"], "site": "6 of 6", "place_angstrom": [7.26, 0.26, 10.79], "the_host_cells_atoms_by_number_of_bonds_in_r2scan": {"Hf": {"5": 3, "6": 12, "7": 3}, "O": {"2": 36, "3": 36}, "Si": {"4": 18}}, "structure_before_relaxing_made_from_the_r2scan_host": {"lattice_angstrom": [[11.503, -0.005, 0.246], [-0.005, 11.708, -0.087], [0.246, -0.087, 11.244]], "positions_angstrom": {"Hf1": [4.73, 9.12, 5.4], "Hf2": [11.22, 11.03, 1.56], "Hf3": [3.26, 10.63, 8.06], "Hf4": [6.1, 2.56, 10.02], "Hf5": [11.15, 4.14, 5.41], "Hf6": [0.31, 0.24, 9.45], "Hf7": [7.0, 9.18, 3.42], "Hf8": [7.96, 3.81, 1.02], "Hf9": [5.01, 0.48, 4.88], "Hf10": [8.44, 10.36, 5.98], "Hf11": [10.75, 2.57, 1.66], "Hf12": [3.76, 6.9, 3.51], "Hf13": [0.2, 5.58, 2.58], "Hf14": [6.19, 4.19, 4.73], "Hf15": [1.15, 3.53, 7.86], "Hf16": [9.31, 4.44, 9.1], "Hf17": [8.78, 1.14, 3.91], "Hf18": [2.84, 3.65, 4.81], "O19": [5.08, 11.12, 8.54], "O20": [7.39, 2.62, 5.31], "O21": [8.07, 10.08, 10.47], "O22": [9.92, 3.2, 11.4], "O23": [4.56, 1.51, 2.3], "O24": [4.51, 2.45, 4.93], "O25": [8.38, 10.76, 4.04], "O26": [1.13, 10.72, 4.95], "O27": [1.14, 11.14, 7.56], "O28": [5.47, 7.88, 3.83], "O29": [8.85, 7.53, 6.06], "O30": [4.18, 7.17, 1.52], "O31": [2.45, 2.82, 10.64], "O32": [10.13, 10.99, 9.15], "O33": [10.37, 10.15, 6.42], "O34": [10.85, 6.95, 7.58], "O35": [1.98, 6.53, 2.33], "O36": [0.61, 4.25, 0.92], "O37": [5.68, 4.45, 6.58], "O38": [0.27, 2.0, 8.65], "O39": [9.81, 2.66, 5.28], "O40": [4.0, 8.75, 7.37], "O41": [4.64, 1.43, 10.72], "O42": [2.02, 6.72, 7.61], "O43": [6.63, 2.12, 0.71], "O44": [2.31, 2.56, 3.18], "O45": [0.53, 8.11, 9.31], "O46": [8.84, 2.58, 2.45], "O47": [6.76, 9.24, 5.72], "O48": [8.51, 5.93, 8.13], "O49": [2.34, 0.88, 1.07], "O50": [6.34, 3.58, 2.67], "O51": [1.36, 5.11, 4.4], "O52": [9.48, 10.23, 1.32], "O53": [10.56, 0.79, 2.93], "O54": [6.78, 1.02, 3.3], "O55": [6.97, 9.44, 1.51], "O56": [10.72, 6.71, 1.57], "O57": [3.85, 10.98, 6.02], "O58": [3.78, 7.14, 5.62], "O59": [7.65, 5.52, 4.67], "O60": [10.01, 5.72, 10.44], "O61": [7.64, 3.94, 10.27], "O62": [2.98, 5.41, 11.24], "O63": [4.44, 6.16, 8.07], "O64": [8.8, 0.68, 6.1], "O65": [1.87, 8.01, 0.22], "O66": [6.29, 0.24, 6.39], "O67": [1.07, 8.8, 6.71], "O68": [2.98, 0.01, 3.55], "O69": [2.47, 0.39, 9.62], "O70": [3.12, 4.03, 7.05], "O71": [11.27, 0.98, 0.4], "O72": [0.74, 10.19, 10.8], "O73": [3.01, 9.03, 3.99], "O74": [6.84, 1.36, 8.74], "O75": [4.89, 3.74, 9.03], "O76": [7.73, 10.74, 7.99], "O77": [4.26, 5.01, 4.05], "O78": [1.16, 2.95, 5.82], "O79": [8.34, 5.67, 1.42], "O80": [8.46, 7.83, 3.58], "O81": [10.28, 5.95, 4.47], "O82": [1.17, 4.69, 9.47], "O83": [10.96, 4.36, 7.49], "O84": [5.42, 10.47, 3.91], "O85": [8.8, 7.98, 0.19], "O86": [8.98, 8.61, 8.41], "O87": [11.08, 3.72, 3.33], "O88": [8.7, 2.96, 7.78], "O89": [1.09, 10.15, 2.43], "O90": [2.82, 9.36, 9.46], "Si91": [2.98, 1.28, 2.51], "Si92": [8.6, 2.3, 6.36], "Si93": [3.53, 7.18, 7.22], "Si94": [1.56, 8.88, 10.3], "Si95": [0.46, 10.25, 6.33], "Si96": [6.07, 2.03, 2.23], "Si97": [6.41, 0.03, 7.99], "Si98": [2.75, 6.85, 0.89], "Si99": [9.26, 7.24, 7.6], "Si100": [3.07, 1.34, 10.81], "Si101": [0.71, 7.64, 7.78], "Si102": [1.84, 4.31, 10.87], "Si103": [9.43, 6.55, 0.59], "Si104": [4.55, 4.57, 7.71], "Si105": [8.79, 6.67, 4.64], "Si106": [8.82, 10.08, 9.07], "Si107": [8.27, 9.43, 0.6], "Si108": [2.06, 10.32, 3.7], "F109": [7.26, 0.26, 10.79]}}, "gap_in_hse06_ev": 5.85, "gap_in_r2scan_ev": 4.68, "levels": [{"charges": "0/−1", "above_valence_edge_in_hse06_ev": 1.07, "below_conduction_edge_in_hse06_ev": 4.79, "above_valence_edge_in_r2scan_ev": 0.37, "notes_on_hse06": ["Here a carrier lies mainly on the film's atoms beyond the defect's first neighbours at charge 0, in a trap that the film has anyway or that the defect made."]}], "states_in_hse06": [{"charge": "0", "unpaired_electrons": 1, "carriers": "some trapped elsewhere in the film", "lowest_of_the_charges_tried_at_fermi_levels": "below 1.07 eV", "formation_energy_in_hse06_ev": -0.74, "formation_energy_in_r2scan_ev": -1.08, "bonds_of_the_added_F": "Si at 1.74, Hf at 2.19 Å", "atoms_with_most_spin": [{"atom": "O60", "spin": 0.64, "from_the_added_atom_angstrom": 5.5, "bonds": "Si at 1.69, Hf at 2.14 Å"}, {"atom": "O22", "spin": 0.32, "from_the_added_atom_angstrom": 4.0, "bonds": "Hf at 2.10, Hf at 2.13, Hf at 2.36 Å"}], "other_minima": [{"uncorrected_energy_over_this_in_hse06_ev": 0.09, "unpaired_electrons": 1}], "unpaired_electrons_tried_in_either_method": [1], "starts": {"HSE06": 3, "r²SCAN": 25}, "largest_force_ev_per_angstrom": 0.015, "relaxed_positions_of_atoms_that_moved_over_0.15_angstrom": {"Hf1": [4.75, 9.31, 5.38], "Hf3": [3.51, 10.73, 8.18], "Hf4": [6.03, 2.53, 9.81], "Hf9": [5.42, 0.7, 5.16], "Hf16": [9.33, 4.19, 9.09], "O19": [5.36, 10.88, 8.69], "O20": [7.04, 2.41, 5.43], "O21": [8.12, 9.94, 10.48], "O22": [9.96, 3.38, 11.22], "O27": [1.23, 11.01, 7.6], "O28": [5.45, 8.05, 3.77], "O29": [8.86, 7.26, 6.16], "O31": [2.36, 2.89, 10.43], "O32": [10.28, 10.8, 9.28], "O33": [10.36, 10.29, 6.48], "O34": [10.88, 6.81, 7.76], "O39": [9.44, 2.95, 5.14], "O40": [3.89, 8.87, 7.28], "O41": [4.59, 1.59, 10.76], "O45": [0.69, 8.22, 9.25], "O46": [8.91, 2.52, 2.21], "O48": [8.59, 5.82, 8.36], "O49": [2.27, 1.1, 1.05], "O56": [10.61, 6.6, 1.72], "O57": [4.09, 11.21, 6.16], "O60": [9.96, 5.52, 10.64], "O61": [7.64, 3.81, 10.19], "O64": [8.98, 0.79, 5.92], "O66": [6.69, 0.0, 6.53], "O67": [0.87, 8.71, 6.57], "O68": [2.83, 0.0, 3.41], "O72": [0.89, 10.23, 10.82], "O74": [5.82, 1.61, 8.07], "O75": [4.89, 3.98, 9.14], "O76": [7.96, 10.81, 8.08], "O79": [8.16, 5.61, 1.51], "O82": [1.03, 4.75, 9.43], "O83": [10.87, 4.2, 7.49], "O84": [5.52, 10.69, 4.05], "O88": [8.54, 2.82, 7.77], "O89": [0.97, 10.05, 2.49], "O90": [3.02, 9.43, 9.57], "Si92": [8.44, 2.3, 6.28], "Si94": [1.71, 8.92, 10.29], "Si97": [6.55, 0.13, 8.22], "Si99": [9.29, 7.11, 7.7], "Si103": [9.32, 6.46, 0.8], "F109": [7.3, 0.76, 9.66]}}, {"charge": "−1", "unpaired_electrons": 0, "lowest_of_the_charges_tried_at_fermi_levels": "above 1.07 eV", "formation_energy_in_hse06_ev": 0.33, "formation_energy_in_r2scan_ev": -0.7, "correction_included_in_hse06_ev": 0.12, "bonds_of_the_added_F": "Si at 1.75, Hf at 2.17 Å", "other_minima": [{"uncorrected_energy_over_this_in_hse06_ev": 0.2, "unpaired_electrons": 0}], "unpaired_electrons_tried_in_either_method": [0], "starts": {"HSE06": 2, "r²SCAN": 15}, "largest_force_ev_per_angstrom": 0.01, "relaxed_positions_of_atoms_that_moved_over_0.15_angstrom": {"Hf1": [4.74, 9.31, 5.39], "Hf3": [3.5, 10.72, 8.18], "Hf4": [6.07, 2.56, 9.83], "Hf9": [5.43, 0.71, 5.16], "O19": [5.36, 10.9, 8.68], "O20": [7.05, 2.45, 5.47], "O27": [1.25, 10.99, 7.62], "O28": [5.43, 8.05, 3.77], "O31": [2.38, 2.86, 10.48], "O32": [10.3, 10.79, 9.31], "O33": [10.36, 10.32, 6.5], "O34": [10.83, 6.85, 7.77], "O39": [9.47, 2.93, 5.18], "O40": [3.84, 8.86, 7.28], "O41": [4.64, 1.59, 10.75], "O45": [0.72, 8.2, 9.23], "O49": [2.34, 1.05, 1.06], "O57": [4.08, 11.21, 6.17], "O64": [8.96, 0.79, 5.96], "O66": [6.67, -0.02, 6.53], "O67": [0.84, 8.71, 6.55], "O68": [2.83, -0.01, 3.42], "O72": [0.89, 10.19, 10.83], "O74": [5.87, 1.65, 8.08], "O75": [4.88, 3.98, 9.15], "O76": [7.98, 10.88, 8.1], "O84": [5.49, 10.69, 4.06], "O88": [8.56, 2.85, 7.8], "O89": [0.97, 10.03, 2.51], "O90": [3.04, 9.42, 9.58], "Si92": [8.45, 2.32, 6.33], "Si94": [1.72, 8.91, 10.29], "Si97": [6.55, 0.15, 8.23], "F109": [7.26, 0.75, 9.72]}}]}